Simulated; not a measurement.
{"formula": "HfRhIrGa", "space_group": "I-4m2", "property": "optical response and colour of a metal", "method": {"name": "r²SCAN", "program": "dft", "known_error": "In our tests on 21 metals, its reflectance near 633 nm missed the measured one by 4 percentage points in the median, but by 19 to 28 in copper, TiN and AuAl₂, and in an earlier test by 38 in VN."}, "notes": ["The spectrum is that of independent particles, without local fields or spin–orbit coupling. The free electrons' damping isn't calculated, but taken as 0.1 eV. The transitions between bands are smeared by 0.1 eV, and their lifetimes, which would smooth peaks and dips, are left out.", "A reflectance is a flat surface's at normal incidence, and the colour is that of its mirror reflection in daylight. They and ε are means over polarisations. The film is free-standing and has that mean ε, and the sunlight is AM1.5G. The sphere is far smaller than the wavelength, and a value for a range is a mean over photon energy.", "The lowest plasmon is taken as the first energy at which ε₁ rises through zero with an ε₂ under 2, or under 5 if that zero is sharp. The strongest peak of energy loss can lie far higher. Over 8 eV ε₁ often grazes zero, so the plasmon can be many eV wide, and another zero could have counted. Its energy hasn't been tested against measurement."], "caution": "Some of these results are doubtful; see the notes after them.", "structure": {"cell": {"a": 4.204, "c": 6.988}, "sites": [["Hf", "2a", 0, 0, 0], ["Rh", "2c", 0, 0.5, 0.25], ["Ir", "2d", 0, 0.5, 0.75], ["Ga", "2b", 0, 0, 0.5]], "relaxed_in": "r²SCAN", "starting_structure": "a calculated one from the Alexandria database"}, "values": {"unscreened_plasma_energy_of_free_electrons_eV": 5.26, "least_unscreened_plasma_energy_over_polarisations_eV": 2.07, "polarisation_of_plasmon_and_onset": "along c", "lowest_plasmon_eV": 15.55, "interband_onset_eV": null, "reflectance_percent": {"450 nm": 46, "550 nm": 46, "633 nm": 51, "650 nm": 53}, "permittivity_at_633_nm": {"ε1": 13, "ε2": 16}, "interband_ε2": {"0.5 eV": 9.9, "0.75 eV": 10, "1 eV": 11, "1.25 eV": 12, "1.5 eV": 12, "2 eV": 17, "3 eV": 18, "5 eV": 14}, "colour_CIELAB": {"L*": 74, "a*": 2, "b*": 1, "C*": 2}, "sunlight_absorbed_by_an_opaque_piece_percent": 44, "daylight_through_a_10_nm_film_percent": 22, "width_of_hyperbolic_range_eV": 1.36, "absorption_of_a_small_sphere_in_water_um2_per_um3": {"400 to 700 nm": 13, "700 to 1350 nm": 3.0}, "mean_interband_ε2_from_800_to_2500_nm": 11}, "ground_state": {"method": "r²SCAN", "program": "dft", "energy_above_hull_meV_per_atom": 0, "magnetic_order": "none"}, "notes_on_the_results": {"notes": ["The free electrons' plasma energy is 5.26 eV (2.1 across c and 8.6 along c). The plasmon is given for light polarised along c, where the crystal conducts best. That polarisation's ε₁ first rises through zero at 2.18 eV, but with an ε₂ of 7.1 that is too damped to count as a plasmon. The lowest zero that is sharp, or has little loss, is the plasmon at 15.55 eV.", "Up to 8 eV, the mean ε₂ of the transitions between bands has local peaks of 21 at 2.4 eV and 16 at 4.8 eV. For light polarised along c, the ε₂ of the transitions between bands is already over 1 at 0.3 eV, the lowest energy that is looked at, so no onset is given. A clear window, in which it stays under 1 just above the plasmon, is looked for only where the plasmon lies under 5 eV.", "At 633 nm, by axis, ε is 21 + 21i across c and −3.5 + 5.9i along c.", "Between 0.5 and 5 eV, a small sphere of it in water absorbs with its most prominent peak at 1.95 eV, where its cross-section for each volume is 15 μm² per μm³ and ε is −3.7 + 5.9i for the polarisation that absorbs most. By 5 eV that cross-section has risen further, to 35. The sphere's plasmon needs ε₁ near −3.5 and a small ε₂.", "From 0.51 eV to 1.87 eV the crystal is hyperbolic: ε₁ is negative for one polarisation and positive for another, and in both larger in size than ε₂. The loss matters least at 0.70 eV, where ε is 22 + 15i across c and −137 + 23i along c. Its lower end is set by the positive ε₁, and just beyond it ε is 15 + 16i across c. Its upper end is set by the negative ε₁, and just beyond it ε is −5.5 + 5.5i along c.", "Its free electrons move almost only along one direction. Such a metal often opens a gap by a Peierls distortion, which needs a larger cell or less symmetry than the relaxation allows.", "The remaining notes are on the crystal's structure and ground state.", "The crystal's relaxation began in space group F-43m with 4 atoms in the primitive cell, and didn't keep that symmetry."]}, "run_times": {"this_property": ["r²SCAN single point with independent-particle optics (4 atoms, 10×10×10 k-mesh, 72 bands, k·p interpolation between the k-points): 76 s on 4 vCPUs (Intel Xeon)."]}}